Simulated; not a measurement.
{"formula": "FrCuS", "space_group": "Cmcm", "property": "spin–orbit splittings at the band edges", "method": {"name": "r²SCAN with spin–orbit coupling", "program": "dft", "known_error": "In our tests on 11 semiconductors with no atom heavier than tellurium, r²SCAN's split-off energies were typically 5% under the measured ones (in Carrier and Wei, arXiv:cond-mat/0403409), while its gaps are usually too narrow, and its spin splittings have had only one test against measurement (Sakano et al., arXiv:1205.3005)."}, "notes": ["The bands, and so the gap, were made self-consistent with spin–orbit coupling, with no atom moved.", "The crystal has an inversion, which with time reversal keeps every level twofold, so no band's spins are split.", "The remaining notes are on the crystal's structure and ground state.", "Nearly all the compounds of Fr from which the hull is built are copies of like elements' compounds, so a missing competing phase is likelier than usual.", "r²SCAN+rVV10 puts Cu's and Ag's filled d levels too high, so such a compound's gap is typically 0.6 to 1.1 eV too narrow, and can close."], "values": {"r²SCAN_gap_without_the_coupling_eV": 1.71, "r²SCAN_gap_with_the_coupling_eV": 1.7, "valence_top_at": "Γ", "conduction_bottom_at": "Γ", "valence_spin_splitting_meV": 0, "valence_spin_splitting_coefficient_α_eV_Å": 0, "conduction_spin_splitting_meV": 0, "conduction_spin_splitting_coefficient_α_eV_Å": 0}, "structure": {"cell": {"a": 5.359, "b": 14.984, "c": 5.078}, "sites": [["Fr", "4c", 0, 0.3522, 0.25], ["Cu", "4a", 0, 0, 0], ["S", "4c", 0, 0.1152, 0.25]], "relaxed_in": "r²SCAN+rVV10", "starting_structure": "a guess, made by putting other elements into another crystal's structure, with its cell estimated from like compounds, by learned potentials and a fit to DFT's volumes"}, "ground_state": {"method": "r²SCAN+rVV10", "program": "dft", "energy_above_hull_meV_per_atom": 0, "magnetic_order": "none"}, "notes_on_the_results": {"notes": ["Without the coupling, neither edge is a threefold level that lies clear of the other bands, so no split-off energy is given."]}, "run_times": {"this_property": ["r²SCAN single point, 2 runs (6 atoms): 12 s (75 k-points) and 46 s (200 k-points) on 4 vCPUs (Intel Xeon).", "r²SCAN single point with band energies, 2 runs (6 atoms, 75 k-points): 13 s (bands at 4 k-points) and 48 s (bands at 63 k-points) on 4 vCPUs (Intel Xeon).", "r²SCAN+SOC single point with band energies (6 atoms, 75 k-points, with a search for the band edges over many further k-points): 2.1 min on 16 vCPUs (Intel Xeon).", "Together these used 41 vCPU-minutes."]}}